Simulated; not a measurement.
{"formula": "MgF2", "space_group": "Pa-3", "property": "quasiparticle band gap", "method": {"name": "G₀W₀ from r²SCAN, without phonons or spin–orbit coupling", "program": "dft", "known_error": "In our tests on 11 crystals to which it gave over 7 eV, G₀W₀ from r²SCAN missed the measured band gap by 0.45 eV on average and by up to 0.9, and was too wide in all five oxides and too narrow in three of four fluorides."}, "notes": ["Excitons absorb light below this gap: in our calculations on halides by 0.1 eV in a network with a narrow gap, as in PbI₂, and by 0.5 to 2.3 eV where the gap is wide or the complexes are separate, as in NaCl, LiF and Cs₂TiBr₆.", "The DFT code gives the quasiparticle levels, and our own scripts extrapolate them in plane waves and k-points and interpolate them onto a denser mesh of k-points.", "Coordinates of k are in the reciprocal axes of the conventional cell.", "The remaining notes are on the crystal's structure and ground state.", "A real form can lie above another if it is made at high pressure or temperature. DFT can also misrank two forms, as r²SCAN puts rutile above anatase, and hcp Co above bcc."], "caution": "Some of these results are doubtful; see the notes after them.", "values": {"band_gap_eV": 12.35, "gap_type": "direct, or nearly so", "valence_top_at": "Γ", "conduction_bottom_at": "Γ", "least_direct_gap_eV": 12.35, "numerical_error_eV": 0.12, "quasiparticle_weight_at_valence_top": 0.83, "quasiparticle_weight_at_conduction_bottom": 0.9, "gap_between_the_same_states_in_r²SCAN_eV": 8.03, "gap_between_the_same_states_with_bare_exchange_eV": 19.8}, "measured": ["Measured on MgF2 (P42/mnm): band gap 12.4 eV (reflectance).", "Measured on MgF2 (P42/mnm): band gap 12.2 eV.", "Measured on MgF2 (P42/mnm): optical gap 11.8 eV (single crystal)."], "structure": {"cell": {"a": 4.936}, "sites": [["Mg", "4a", 0, 0, 0], ["F", "8c", 0.341, 0.341, 0.341]], "relaxed_in": "r²SCAN", "starting_structure": "a calculated one from the Materials Project"}, "ground_state": {"method": "r²SCAN", "program": "dft", "energy_above_hull_meV_per_atom": 57, "band_gap_eV": 8.03, "magnetic_order": "none"}, "notes_on_the_results": {"notes": ["Other k-points, in another valley or along a flat band, lie so near an edge in energy that whether the gap is direct is too close to tell. Taken at face value, the valence band is 0.02 eV lower at a point near k = (0.25, 0, 0) than at Γ.", "On 64 k-points, with the screening and the empty bands cut off at 100 eV, G₀W₀'s gap is an unconverged 11.51 eV. Extrapolating the mesh, from 16 and 64 points, changes that by −0.01 eV. Extrapolating the basis, by runs with harder PAW files and cutoffs of up to 400 eV on a coarser mesh, and by a remainder that is fitted to higher cutoffs in small cells, changes it by +0.85 eV. The numerical error is about ±0.12 eV, mostly from the basis.", "Leaving out phonons usually makes so wide a gap wider than the real one, but G₀W₀ itself can fall short here, and the two errors then partly cancel: against measured gaps with the phonons' narrowing removed, G₀W₀ from r²SCAN was 0.3 eV too narrow in MgO and 0.9 in LiF.", "The remaining notes are on the crystal's structure and ground state.", "The crystal lies 57 meV per atom above another structure of this formula, one from the Materials Project in space group P4_2/mnm."]}, "run_times": {"this_property": ["G₀W₀@r²SCAN quasiparticle energies with their ground state, 5 runs (12 atoms): from 8 s (4 k-points, 321 bands, 100 eV screening cutoff) to 32 s (4×4×4 k-mesh, 321 bands, 100 eV screening cutoff) on 4 vCPUs (AMD EPYC), summing to 89 s.", "G₀W₀@r²SCAN quasiparticle energies with their ground state (12 atoms, 4 k-points, 2,232 bands, 400 eV screening cutoff): 23 s on 16 vCPUs (AMD EPYC).", "r²SCAN single point with band energies (12 atoms, 5×5×5 k-mesh, bands at 6 k-points): 8 s on 4 vCPUs (AMD EPYC).", "Together these used 13 vCPU-minutes."]}}